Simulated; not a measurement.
{"formula": "Ca4Ga3Sn", "space_group": "Pmm2", "property": "Bader charges", "method": {"name": "r²SCAN, with Bader's analysis of the density", "program": "our DFT code", "known_error": "In our tests on over 100 crystals, our DFT code's and VASP's mean charges of an element differed by 0.01 e in the median, and by about 0.3 e at most, in perchlorates, where our DFT code's match a calculation with all the electrons."}, "notes": ["Sites are numbered by element in the order of the structure's list, and are given only where an element's atoms differ by 0.05 e or more.", "A Bader charge is not an oxidation state: in a salt it's usually smaller, and in an alloy it also counts how the atoms share the space.", "Our own script averages the atoms' charges, and gives any maximum of the density on a bond between two like atoms of a non-metal or metalloid to those atoms.", "Electrons between the atoms, as in an electride, count as an atom's unless the density has a maximum there.", "The values leave out spin–orbit coupling."], "structure": {"cell": {"a": 4.314, "b": 4.543, "c": 11.187}, "sites": [["Ca", "1a", 0, 0, 0], ["Ca", "1b", 0, 0.5, 0.495], ["Ca", "1c", 0.5, 0, 0.7108], ["Ca", "1d", 0.5, 0.5, 0.2214], ["Ga", "1a", 0, 0, 0.2949], ["Ga", "1b", 0, 0.5, 0.7773], ["Ga", "1c", 0.5, 0, 0.4191], ["Sn", "1d", 0.5, 0.5, 0.9287]], "relaxed_in": "r²SCAN", "starting_structure": "a calculated one from the Alexandria database"}, "values": {"mean_charges_e": {"Ca": 1.36, "Ga": -1.3, "Sn": -1.53}, "charges_of_unlike_sites_e": {"Ga1": -1.33, "Ga2": -1.22, "Ga3": -1.35}, "mean_basin_volumes_Å3": {"Ca": 16.3, "Ga": 36.9, "Sn": 43.5}}, "ground_state": {"method": "r²SCAN", "program": "our DFT code", "energy_above_hull_meV_per_atom": 45, "magnetic_order": "none"}, "run_times": {"this_property": ["Our DFT code, r²SCAN single point with Bader charges (8 atoms, 384 k-points): 38 s on 4 vCPUs (AMD EPYC)."]}}